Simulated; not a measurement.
{"formula": "BaAgRu2O8", "space_group": "C2/m", "property": "a calculation that gave no result", "of": {"calculation": "magnetocrystalline anisotropy", "settings": {"functional": "r2SCAN", "self-consistent": false}}, "method": {"name": "magnetocrystalline anisotropy, for the crystal as relaxed in r²SCAN", "program": "dft"}, "notes": ["The remaining notes are on the crystal's structure and ground state.", "Without a U, r²SCAN can turn an insulating oxide or halide with moments into a metal.", "r²SCAN can give a metal moments that are too large, or that the real one lacks, and can choose the wrong order."], "caution": "The crystal's structure or ground state is in some doubt; see the notes after the results.", "structure": {"cell": {"a": 8.327, "b": 6.044, "c": 8.076, "beta": 95.94}, "sites": [["Ag", "2a", 0, 0, 0], ["Ba", "2c", 0, 0, 0.5], ["Ru", "4i", 0.3987, 0, 0.2266], ["O", "4i", 0.2656, 0, 0.0459], ["O", "4i", 0.3106, 0, 0.4162], ["O", "8j", -0.0123, 0.2545, 0.7739]], "relaxed_in": "r²SCAN", "starting_structure": "a calculated one from the Alexandria database"}, "ground_state": {"method": "r²SCAN", "program": "dft", "energy_above_hull_meV_per_atom": 92, "magnetic_order": "ferromagnetic", "kind_of_order_is_decided_in_this_method": false}, "notes_on_the_results": {"notes": ["The anisotropy is not settled, since the spins' response to spin–orbit coupling could not be solved.", "The remaining notes are on the crystal's structure and ground state.", "The magnetic order is undecided, since the lowest states are too close to rank with confidence.", "The ground state leaves out spin–orbit coupling, which is strong on Ru, and can change or remove the moments, and with them the order and any gap."]}, "run_times": {"this_calculation": ["r²SCAN single point with force-theorem magnetic anisotropy, stopped by an error (12 atoms, 180 k-points, spin-polarised): 36 s on 16 vCPUs (AMD EPYC)."]}}